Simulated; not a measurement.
{"title": "The residual resistivity of Al2Sc (C15) with Sc on sites of Al, 5.9 for each 100 of all its sites, which is 9% of its Al sites", "composition, at.%": {"Sc": 39.2, "Al": 60.8}, "the perfect crystal": "Al2Sc (C15), Fd-3m (227)", "series": ["The residual resistivity of Al2Sc (C15) with Sc on sites of Al", "The residual resistivity of Al2Sc (C15) with defects, about 6 for each 100 of all the crystal's sites", "The residual resistivity of aluminides with the other element on sites of Al, about 6 for each 100 of all the crystal's sites"], "method": "The Kubo–Greenwood formula, summed by our own script on the levels and velocities of plane-wave PAW DFT in VASP 6.6.1, in r²SCAN, PBEsol and LDA, all on structures that PBEsol relaxed at 400 eV on 2×2×2 k-points. Each method has one self-consistent run on each cell, on 8 other inequivalent k-points, at 400 eV, with a Gaussian smearing of 0.1 eV and the PBE PAW datasets Al and Sc_sv. The runs have no spin, and no moments were tried. A periodic cell conducts perfectly by itself, so each one's conductivity, as a mean over directions, was summed with an added scattering rate η of 0.1 to 0.5 eV (a Lorentzian's half width), and fitted to 1/(ρ + aη) + cη. The result is the cells' mean ρ, and the extrapolation is our own. The atoms are at rest, so it leaves out phonons, as well as grain boundaries, surfaces, spin–orbit coupling and localisation beyond the cell.", "structures found by": "Three supercells of different shapes each had 68 Sc and 136 Al sites. In each, 12 random Al atoms were replaced by Sc. Each cell was shaken and relaxed on the learned potential PET-MAD, and PBEsol then relaxed its atoms and its cell. The disorder is frozen in, and wasn't annealed. We didn't calculate whether the crystal would hold so much, or would hold it in this form, so a real film may instead have other defects, clusters or a second phase.", "our tests": "We compared about 680 of our results with about 3 defects for each 100 sites, in PBEsol, with the dilute limit by another method and program, which they needn't match exactly. In hosts with ample carriers, about 530 defects with no spin gave a median of 0.99 times that limit, with four fifths between 0.78 and 1.22 times, and all between 0.3 and 2.5. Another 70 weak scatterers, whose limit is under 5 µΩ·cm, gave 0.8 to 2.3 times, and 34 that were run with spin 0.2 to 1.9. In semimetals and other hosts with few carriers, 46 gave 0.1 to 3.3 times. That leaves out the cases that we call unresolved and ten whose guests lay in another place, and no larger amount was compared. The functionals share these errors, so their spread is no bound on them.", "lab check": "This method narrowly passed its lab check on crystals. r²SCAN (or PBEsol, for three with moments) was off by a factor of 1.32 on average, where our limit for passing is 1.35, against the measured residual resistivities of 21 crystals with 2 to 26% of vacancies or solutes. It gave 0.6 to 1.3 times the measured value, but 3.5 times for one nitride whose perfect crystal is unstable. It put in the right order all ten pairs that differ only in amount, and whose measured values differ by over 20%. None had interstitials or exchanged atoms, and none was of NiAl, TiN, Ru, Mo, Rh or Ir.", "results": {"r²SCAN": {"the residual resistivity, in µΩ·cm": 120, "the same from each cell alone, µΩ·cm": [124, 113, 123], "the same from η of 0.2 to 0.6 eV, µΩ·cm": 124, "the same for the perfect crystal, which should give zero, µΩ·cm": 4.9, "states at the Fermi level, per eV and atom": 0.63, "the perfect crystal's states there": 0.57}, "PBEsol": {"the residual resistivity, in µΩ·cm": 125, "the same from each cell alone, µΩ·cm": [128, 118, 128], "the same from η of 0.2 to 0.6 eV, µΩ·cm": 129, "the same for the perfect crystal, which should give zero, µΩ·cm": 6.3, "states at the Fermi level, per eV and atom": 0.71, "the perfect crystal's states there": 0.63}, "LDA": {"the residual resistivity, in µΩ·cm": 129, "the same from each cell alone, µΩ·cm": [132, 122, 132], "the same from η of 0.2 to 0.6 eV, µΩ·cm": 133, "the same for the perfect crystal, which should give zero, µΩ·cm": 6.8, "states at the Fermi level, per eV and atom": 0.73, "the perfect crystal's states there": 0.65}}, "the methods' range, as % of their mean": 7, "the resistivity over the number of defects for each 100 of all the sites, µΩ·cm": {"r²SCAN": 20, "PBEsol": 21, "LDA": 22}, "each element's rough share of the states at the Fermi level within the atoms' spheres, in r²SCAN, %": {"Sc": 91, "Al": 9}, "the relaxed cells, in PBEsol": {"density, g/cm³": 3.07, "the perfect crystal's density, g/cm³": 3.07, "swelling over the perfect crystal with as many sites, % by volume (unsure by 0.5 points or more)": 3.4, "the largest principal strain of any cell against the perfect crystal, at equal volumes, % (unsure by up to 2 points)": 0.3, "rms move of the atoms from their sites, Å": 0.07, "shortest and typical distance from an atom of the first element to the nearest of the second, Å": {"Sc–Sc": [2.66, 3.2], "Sc–Al": [2.69, 3.09], "Al–Al": [2.59, 2.65]}}, "the first cell": {"vectors, Å": [[3.796, -11.426, 7.619], [-11.412, -7.608, -3.784], [7.649, -7.61, -15.255]], "atoms, Å": [["Al", 4.78, -10.48, -10.47], ["Al", 4.78, -12.39, -12.37], ["Al", 2.9, -10.47, -12.37], ["Al", 2.88, -12.38, -10.47], ["Al", -2.87, -14.29, -14.22], ["Al", -2.86, -16.19, -16.11], ["Al", -4.76, -14.26, -16.14], ["Al", 6.67, -8.58, -10.48], ["Al", 4.75, -14.26, -6.7], ["Al", 4.76, -16.18, -8.59], ["Al", 2.88, -14.27, -8.57], ["Al", 2.87, -16.19, -6.7], ["Al", -2.83, -18.06, -10.48], ["Al", -2.84, -19.95, -12.38], ["Al", 6.67, -10.47, -8.57], ["Al", 6.66, -12.34, -6.71], ["Al", 0.97, -14.27, -10.46], ["Al", 0.97, -16.17, -12.35], ["Al", -0.95, -14.29, -12.34], ["Al", -0.94, -16.17, -10.46], ["Al", 4.82, -18.1, -2.88], ["Al", 1.01, -8.57, -12.44], ["Al", 2.88, -18.06, -4.81], ["Al", -2.79, -21.9, -6.66], ["Al", 8.59, -16.22, -4.76], ["Al", 6.66, -16.22, -2.86], ["Al", 0.96, -18.05, -6.7], ["Al", 0.97, -19.97, -8.56], ["Al", -0.94, -18.08, -8.57], ["Al", -0.91, -19.98, -6.66], ["Al", 0.99, -10.5, -6.65], ["Al", 0.99, -12.4, -8.55], ["Al", -0.9, -10.51, -8.56], ["Al", -0.93, -12.37, -6.69], ["Al", 4.78, -6.68, -6.67], ["Al", 4.78, -8.59, -8.58], ["Al", 2.93, -6.66, -8.6], ["Al", 2.89, -8.59, -6.67], ["Al", -2.82, -10.53, -10.48], ["Al", -2.84, -12.4, -12.38], ["Al", -0.91, -21.92, -4.8], ["Al", -4.72, -12.39, -10.48], ["Al", 0.98, -14.23, -2.93], ["Al", 0.98, -16.15, -4.82], ["Al", -0.93, -14.27, -4.8], ["Al", -0.89, -16.16, -2.91], ["Al", 4.76, -10.44, -2.88], ["Al", 4.76, -12.34, -4.79], ["Al", 2.9, -10.48, -4.78], ["Al", 2.88, -12.35, -2.86], ["Al", -2.83, -14.28, -6.69], ["Al", -2.83, -16.18, -8.57], ["Al", -4.71, -14.31, -8.59], ["Al", -4.73, -16.18, -6.67], ["Al", 4.81, -14.22, 0.79], ["Al", 4.78, -16.22, -0.96], ["Al", 2.86, -14.3, -1.04], ["Al", -2.74, -18.01, -2.94], ["Al", -2.77, -19.96, -4.79], ["Al", -4.71, -18.05, -4.79], ["Al", 1.01, -6.7, -2.84], ["Al", 0.97, -8.6, -4.74], ["Al", -0.89, -6.7, -4.74], ["Al", -0.91, -8.59, -2.88], ["Al", -6.61, -12.42, -8.55], ["Al", 2.75, -3.12, -4.91], ["Al", 2.87, -4.83, -2.84], ["Al", -2.83, -6.72, -6.69], ["Al", -2.8, -8.57, -8.58], ["Al", -0.87, -18.08, -1.04], ["Al", -4.68, -8.57, -6.71], ["Al", 0.94, -10.45, 0.96], ["Al", 0.98, -12.33, -0.98], ["Al", -0.89, -10.49, -0.98], ["Al", -0.93, -12.31, 0.99], ["Al", -6.65, -14.26, -2.86], ["Al", -6.64, -16.15, -4.77], ["Al", 2.85, -6.69, -0.94], ["Al", 2.85, -8.55, 0.95], ["Al", -2.85, -10.48, -2.91], ["Al", -2.82, -12.37, -4.76], ["Al", -4.74, -10.51, -4.84], ["Al", -4.77, -12.38, -2.89], ["Al", 0.93, -14.26, 4.84], ["Al", -0.96, -14.15, 3.0], ["Al", -4.76, -4.74, -2.8], ["Al", -6.79, -18.03, 1.08], ["Al", 2.82, -10.47, 2.86], ["Al", 2.83, -12.35, 4.81], ["Al", -2.78, -16.14, -1.04], ["Al", -4.73, -14.22, -1.02], ["Al", -2.85, -6.66, 1.02], ["Al", -4.75, -6.66, -0.88], ["Al", 2.88, -16.2, -14.23], ["Al", 0.92, -2.88, 1.0], ["Al", 0.92, -4.8, -0.92], ["Al", -0.99, -2.86, -0.87], ["Al", -0.95, -4.75, 1.01], ["Al", -6.57, -6.68, -2.89], ["Al", -6.6, -8.53, -4.71], ["Al", -4.8, -18.05, 2.9], ["Al", 4.77, -18.07, -10.47], ["Al", -2.88, -12.33, 2.91], ["Al", 2.83, -18.07, -12.31], ["Al", 2.84, -19.94, -10.44], ["Al", 8.57, -14.27, -10.47], ["Al", 0.95, -8.56, 2.88], ["Al", 6.69, -14.25, -12.34], ["Al", 6.67, -16.17, -10.47], ["Al", 0.96, -18.11, -14.22], ["Al", -6.69, -12.37, -0.94], ["Al", -8.58, -10.48, -0.88], ["Al", -0.95, -19.97, -14.27], ["Al", 8.58, -18.1, -6.67], ["Al", 8.57, -19.98, -8.57], ["Al", 6.66, -18.08, -8.56], ["Al", 6.68, -19.97, -6.64], ["Al", 0.91, -21.84, -10.44], ["Al", -6.72, -16.13, 2.91], ["Al", -0.97, -21.86, -12.34], ["Al", -0.95, -23.79, -10.47], ["Al", 1.0, -10.47, -14.28], ["Al", 2.83, -21.86, -8.55], ["Al", -0.97, -12.37, -14.23], ["Sc", 0.01, -15.27, -15.11], ["Sc", 1.92, -13.33, -13.26], ["Sc", 3.84, -11.4, -15.18], ["Sc", 5.71, -9.52, -13.31], ["Sc", 0.0, -19.02, -11.4], ["Sc", 1.9, -17.12, -9.52], ["Sc", 3.83, -15.23, -11.4], ["Sc", 5.72, -13.33, -9.53], ["Sc", 7.61, -11.44, -11.4], ["Sc", -1.9, -17.13, -13.29], ["Sc", 0.01, -22.84, -7.6], ["Sc", 1.89, -20.95, -5.74], ["Sc", -0.9, -8.6, -10.52], ["Sc", 3.81, -19.01, -7.62], ["Sc", 5.73, -17.14, -5.77], ["Sc", 6.69, -14.27, -4.78], ["Sc", 7.64, -15.24, -7.66], ["Sc", -1.86, -20.9, -9.54], ["Sc", -3.79, -15.24, -11.4], ["Sc", -1.88, -13.35, -9.51], ["Sc", 0.05, -11.46, -11.43], ["Sc", 1.97, -9.55, -9.51], ["Sc", 3.85, -7.63, -11.43], ["Sc", -5.66, -13.37, -13.3], ["Sc", -3.75, -18.99, -7.61], ["Sc", -1.84, -17.09, -5.77], ["Sc", 0.02, -15.22, -7.64], ["Sc", 1.91, -13.33, -5.73], ["Sc", 3.8, -11.4, -7.65], ["Sc", 5.72, -9.51, -5.74], ["Sc", 0.04, -19.01, -3.87], ["Sc", 1.91, -17.12, -1.95], ["Sc", 2.87, -16.14, 1.01], ["Sc", 3.8, -15.25, -3.83], ["Sc", 5.73, -13.28, -1.96], ["Sc", -4.63, -20.0, -2.8], ["Sc", -3.79, -11.47, -7.63], ["Sc", -1.85, -9.57, -5.73], ["Sc", 0.09, -7.65, -7.64], ["Sc", 1.95, -5.86, -5.74], ["Sc", -6.79, -10.32, -6.75], ["Sc", -7.51, -11.48, -11.47], ["Sc", -5.54, -9.52, -9.59], ["Sc", -3.77, -15.2, -3.88], ["Sc", -1.84, -13.28, -1.96], ["Sc", 0.06, -11.44, -3.85], ["Sc", 1.94, -9.51, -1.9], ["Sc", 3.84, -7.66, -3.82], ["Sc", -5.69, -13.34, -5.72], ["Sc", -3.66, -18.85, -0.02], ["Sc", -1.85, -17.19, 1.91], ["Sc", -2.88, -4.73, -4.78], ["Sc", 0.05, -15.17, -0.13], ["Sc", 1.88, -13.25, 1.9], ["Sc", 4.87, -12.37, 2.91], ["Sc", 3.79, -11.37, -0.06], ["Sc", -5.72, -17.08, -1.98], ["Sc", -2.8, -14.3, 0.98], ["Sc", -4.79, -16.15, 0.93], ["Sc", -7.61, -11.47, -3.79], ["Sc", -5.69, -9.58, -1.85], ["Sc", -2.84, -8.61, -0.9], ["Sc", -3.75, -7.64, -3.8], ["Sc", -1.87, -5.72, -1.86], ["Sc", 0.01, -3.83, -3.66], ["Sc", -9.62, -9.51, -5.58], ["Sc", -8.57, -8.52, -2.78], ["Sc", -7.69, -15.18, 0.0], ["Sc", -5.79, -13.26, 1.98], ["Sc", -3.85, -11.44, 0.04], ["Sc", -1.88, -9.51, 1.98], ["Sc", 0.04, -7.6, 0.04], ["Sc", 1.89, -5.72, 1.92], ["Sc", -3.9, -15.17, 3.87], ["Sc", 5.7, -20.87, -9.46], ["Sc", -0.01, -11.36, 3.88], ["Sc", 9.47, -17.09, -9.48], ["Sc", 7.56, -7.61, -15.18], ["Sc", -2.0, -13.28, -17.09], ["Sc", 0.91, -12.43, -16.19]]}, "run_times": ["relaxations with the learned potential PET-MAD, and not DFT, 4 runs (204 atoms): 24 to 42 s each on 4 vCPUs (AMD EPYC, Intel Xeon).", "PBEsol relaxation, in VASP, 4 runs (204 atoms): 547 to 2,799 s each on 32 vCPUs (AMD EPYC, Intel Xeon).", "r²SCAN single point with optical matrix elements, in VASP, 6 runs (204 atoms): 2,330 to 4,981 s each on 32 vCPUs (AMD EPYC, Intel Xeon).", "PBEsol single point with optical matrix elements, in VASP, 6 runs (204 atoms): 1,798 to 4,137 s each on 32 vCPUs (AMD EPYC).", "LDA single point with optical matrix elements, in VASP, 6 runs (204 atoms): 1,404 to 3,221 s each on 32 vCPUs (AMD EPYC, Intel Xeon)."]}